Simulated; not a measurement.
{"formula": "AuCrSe4", "space_group": "P2/m", "property": "magnetic ground state among collinear orders", "method": {"name": "r²SCAN", "program": "dft", "known_error": "On insulators without a U in our tests, it told rightly whether a magnet has a net moment or is an antiferromagnet in 124 of 135, missed measured ordered moments by 0.4 μB on average, and gave an order to 9 of 22 that really have none. Its competing phases and elements may have used one too. Put on one zero, their energies agreed within 0.13 meV per atom in nine of ten, but about one magnetic run in fifty ended in another state."}, "notes": ["The moments are spins alone, and a site's is that within a sphere whose radius is about 0.4 of its atom's shortest bond.", "A label such as Se1 counts that element's sites, in the structure's order.", "The values with spin–orbit coupling rest on a further run, with no atom moved and the spins started along c. All the others leave it out."], "caution": "Some of these results are doubtful; see the notes after them.", "values": {"magnetic_order": "antiferromagnetic", "kind_of_order_is_decided_in_this_method": true, "net_moment_μB_per_formula_unit": 0.0, "site_moments_μB": {"Cr": [2.9, -2.9], "Se1": [0.09, -0.09], "Se2": [0.09, -0.09]}, "with_spin_orbit": {"sizes_of_spin_moments_μB": {"Cr": 2.91}}, "without_it_on_the_same_k_points": {"sizes_of_spin_moments_μB": {"Cr": 2.9}}, "list_of_orders": [{"order": "the ground state's order (spins opposed in none of the Cr–Cr pairs at 3.72 Å, all at 5.08 Å and all at 7.21 Å)", "energy_meV_per_magnetic_atom": -43}, {"order": "spins opposed in none of the Cr–Cr pairs at 3.72 Å, all at 5.08 Å and none at 7.21 Å", "energy_meV_per_magnetic_atom": -25}, {"order": "spins opposed in none of the Cr–Cr pairs at 3.72 Å, none at 5.08 Å and all at 7.21 Å", "energy_meV_per_magnetic_atom": -17.1}, {"order": "spins opposed in all of the Cr–Cr pairs at 3.72 Å, none at 5.08 Å and none at 7.21 Å", "energy_meV_per_magnetic_atom": -14.4}, {"order": "parallel spins", "energy_meV_per_magnetic_atom": 0}]}, "structure": {"cell": {"a": 5.088, "b": 3.716, "c": 7.206, "beta": 91.69}, "sites": [["Au", "1a", 0, 0, 0], ["Cr", "1f", 0, 0.5, 0.5], ["Se", "2m", 0.3089, 0, 0.3961], ["Se", "2n", 0.2089, 0.5, 0.8244]], "relaxed_in": "r²SCAN", "starting_structure": "a calculated one, made by putting other elements into a structure from the Materials Project or the Crystallography Open Database and relaxing it with the learned potential PET-OMat"}, "ground_state": {"method": "r²SCAN", "program": "dft", "energy_above_hull_meV_per_atom": 0}, "notes_on_the_results": {"notes": ["By their coarse meshes of k-points, the list's energies can be several meV off.", "Spins are parallel out to 3.72 Å, and opposed in all of the Cr–Cr pairs at 5.09 Å and in all at 6.30 Å. The spins form alternating (1 0 −1) layers, 4.2 Å apart.", "This is the lowest state found from ten collinear starts. The list's distances and energies, per Cr, are from rougher runs with fewer k-points, on the structure relaxed from parallel spins. With the two compared states relaxed and with the full k-points, this state lies 43 meV per Cr below parallel spins. The list leaves out further states, from −11.0 up.", "Calculated moments can open a gap as narrow as this crystal's in one that is really a metal, as r²SCAN's do in TaSe₂, though a real gap may also be wider."]}}